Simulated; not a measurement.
{"formula": "Cu3Ag", "space_group": "P2_1/m", "property": "Bader charges", "method": {"name": "r²SCAN, with Bader's analysis of the density", "program": "our DFT code", "known_error": "In our tests on over 100 crystals, our DFT code's and VASP's mean charges of an element differed by 0.01 e in the median, and by about 0.3 e at most, in perchlorates, where our DFT code's match a calculation with all the electrons."}, "notes": ["A Bader charge is not an oxidation state: in a salt it's usually smaller, and in an alloy it also counts how the atoms share the space.", "Our own script averages the atoms' charges, and gives any maximum of the density on a bond between two like atoms of a non-metal or metalloid to those atoms.", "Electrons between the atoms, as in an electride, count as an atom's unless the density has a maximum there."], "caution": "The crystal's structure or ground state is in some doubt; see the notes after the results.", "structure": {"cell": {"a": 6.933, "b": 2.719, "c": 6.861, "beta": 126.67}, "sites": [["Cu", "2e", 0.0216, 0.25, 0.1623], ["Cu", "2e", 0.3357, 0.25, 0.9762], ["Cu", "2e", 0.6141, 0.25, 0.6937], ["Ag", "2e", 0.7809, 0.25, 0.4178]], "relaxed_in": "r²SCAN", "starting_structure": "a calculated one from the Open Quantum Materials Database"}, "values": {"mean_charges_e": {"Cu": 0.02, "Ag": -0.07}, "mean_basin_volumes_Å3": {"Cu": 12.0, "Ag": 16.0}}, "ground_state": {"method": "r²SCAN", "program": "our DFT code", "energy_above_hull_meV_per_atom": 85, "magnetic_order": "none"}, "notes_on_the_results": {"notes": ["The remaining notes are on the crystal's structure and ground state.", "The crystal's relaxation moved far from the starting structure.", "Another structure of this formula, one from OQMD in space group P4/nmm, lies 27 meV per atom below the crystal."]}, "run_times": {"this_property": ["Our DFT code, r²SCAN single point with Bader charges (8 atoms, 864 k-points): 67 s on 16 vCPUs (Intel Xeon)."]}}